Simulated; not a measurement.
{"formula": "TiCrMn", "space_group": "Imma", "property": "magnetic ordering temperature, exchange couplings and magnons", "method": {"name": "r²SCAN linear response, with a classical Monte Carlo", "program": "The DFT code and UppASD 6.0.2"}, "notes": ["The spins are turned slightly, with all the electrons free to relax, and the energy is mapped on E = −Σ J e·e over pairs of unit vectors, so a positive J favours parallel spins.", "The Curie–Weiss temperature is much rougher than an ordering temperature, and can have the wrong sign where couplings compete.", "A coupling's neighbours are the number of such pairs that an atom of its first site has, on average.", "The remaining notes are on the crystal's structure and ground state.", "r²SCAN puts the magnetic metals Cr, Fe and Co too low in energy beside many of their compounds, so one that has been made can seem unstable, most of all where that element is among its competing phases.", "r²SCAN can give a metal moments that are too large, or that the real one lacks, and can choose the wrong order."], "caution": "Some of these results are doubtful; see the notes after them.", "values": {"curie_temperature_K": 540, "mean_field_temperature_K": 738, "curie_weiss_temperature_K": 129, "model_keeps_the_order": true, "magnon_bandwidth_meV": 595, "spin_wave_stiffness_meV_Å2": 1070, "exchange_stiffness_pJ_per_m": 9.4, "mean_spins_with_what_they_induce_μB": {"Cr": 0.75, "Mn": 1.21}, "chief_couplings": [{"pair": "Cr–Cr", "distance_Å": 2.36, "neighbours": 2, "spins": "parallel", "J_meV": -21.9}, {"pair": "Cr–Mn", "distance_Å": 2.41, "neighbours": 4, "spins": "opposed", "J_meV": -29.5}, {"pair": "Cr–Mn", "distance_Å": 4.12, "neighbours": 4, "spins": "opposed", "J_meV": -1.5}, {"pair": "Mn–Mn", "distance_Å": 2.5, "neighbours": 2, "spins": "parallel", "J_meV": 22.8}, {"pair": "Mn–Mn", "distance_Å": 4.13, "neighbours": 4, "spins": "parallel", "J_meV": 9.6}, {"pair": "Mn–Mn", "distance_Å": 4.83, "neighbours": 4, "spins": "parallel", "J_meV": -8.2}, {"pair": "Mn–Mn", "distance_Å": 4.83, "neighbours": 4, "spins": "parallel", "J_meV": 4.4}, {"pair": "Mn–Mn", "distance_Å": 5.0, "neighbours": 2, "spins": "parallel", "J_meV": 15.8}, {"pair": "Mn–Mn", "distance_Å": 5.34, "neighbours": 4, "spins": "parallel", "J_meV": 9.7}]}, "structure": {"cell": {"a": 4.718, "b": 4.998, "c": 6.788}, "sites": [["Ti", "4e", 0, 0.25, 0.6243], ["Cr", "4c", 0.25, 0.25, 0.25], ["Mn", "4a", 0, 0, 0]], "relaxed_in": "r²SCAN", "starting_structure": "a calculated one from the Alexandria database"}, "ground_state": {"method": "r²SCAN", "program": "dft", "energy_above_hull_meV_per_atom": 68, "magnetic_order": "ferrimagnetic"}, "notes_on_the_results": {"notes": ["In this calculation it is a metal. The moment on Ti (0.44 μB) counts as induced, and not as a spin. Induced moments are by Hirshfeld's partitioning. The spins of Cr are given the atoms' own moments, by Hirshfeld's partitioning, since the DFT code's figure for the moment that turns with each is much smaller, or of the other sign. The magnons depend on that choice, and are rough.", "All of one atom's couplings add up to: Cr +53.2, Mn +243 meV. In such a sum each counts as positive where it favours this order. The model fades them out between 12 and 24 Å, and each sum is of the faded ones, though the chief couplings are given whole. In the model, parallel spins lie 83 meV per spin above this order, with the structure held.", "In the model this order is stable against every small turn, so no spiral, canting or other order lies lower.", "Pairs with the small moments of Cr carry 60% of the couplings. Such moments change their size as they turn, which the model leaves out, so the temperatures are rough. Couplings that oppose this order cancel 45% of those that favour it. The Monte Carlo's figure is sensitive to errors in that share. In a ferrimagnet the Curie–Weiss temperature describes only the susceptibility far above the transition, and says little about the transition itself.", "The magnons are from linear spin-wave theory without anisotropy. Their stiffness is the geometric mean of three principal values that run from 520 to 1800 meV Å². The stiffness is for the crystal's own net moment, which is 1.89 times the sum of the model's spins. The higher magnons would be broadened by the electrons' spin flips.", "The response is on a k-mesh of 1,331 points, with a smearing of 0.1 eV.", "A metal's distant couplings converge slowly. In our test on 142 metals of up to 16 atoms, by the force theorem, a k-mesh 1.5 times as fine, with the couplings faded out by 36 Å, changed the mean-field temperature by a median 1%. It changed those stiffnesses and magnon speeds that we would give as values by a median 3%, and one in ten by over 14%, and it reversed the order's stability against small turns in 9 of the metals."]}, "run_times": {"this_property": ["r²SCAN single point (6 atoms, 192 k-points, spin-polarised, light settings): 9 s on 4 vCPUs (AMD EPYC).", "r²SCAN single point with exchange couplings (6 atoms, 11×11×11 k-mesh, spin-polarised): 16 min on 8 vCPUs (Intel Xeon).", "UppASD, classical Heisenberg Monte Carlo temperature scan with the model's ground state and spin waves (4 spins and 5,764 couplings per cell, supercells of some thousands of spins): 9.0 min on 4 vCPUs (AMD EPYC).", "Together these used 2.7 vCPU-hours."]}}